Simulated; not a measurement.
{"series": "Wet etching by HF, with 3 further water molecules: Si–CH₃, with OH or F on the centre", "what_changes": "the number of F groups on the centre", "about": "These values are gathered from the members' own records, and the series may have further members that aren't given here. A pair of members is compared in the methods that have both. The methods disagree on it if two put it in opposite orders, each by more than any stated margin, and it's otherwise too close to tell if one is within that margin. Signs are counted likewise. A percentage is null where the mean size is within the margin. Agreement between methods doesn't show that they're right.", "quantities": [{"quantity": "the free-energy barrier at 25 °C, in kJ/mol, as the largest rise from the separate reactants, their complex or an intermediate", "methods_and_checks": ["Each cluster is a free molecule, whose name gives the bond that breaks after a dash, or as atoms 1 and 2 of its SMILES, and one step's rate isn't a film's etch rate. The functionals' values are def2-TZVPD single points by PySCF 2.15.1, in SMD water unless another continuum is named, on B3LYP-D4's structures, which a learned potential proposed, and with B3LYP-D4's vibrations. Any CCSD(T) is Psi4 1.11's DLPNO, with MP2's correction to the basis limit and ωB97M-V's solvation. The separate reactants are the cluster alone, and the etchant with its waters, each at 1 mol/L but for water, which is pure. Every method's barrier is along the path whose top is the lowest found by ωB97M-V, though it may start from a minimum beside that path, and every method's highest free energy is on that same path, which needn't be the lowest by the other methods. These calculations missed their check against measurements. ωB97M-V's barriers are 13 kJ/mol (17%) off on average for molecules in water, and order 49 of 53 clearly different pairs rightly, but its differences are about as far off as the measured ones are large. Against films' etch rates it's 27 kJ/mol (30%) off for Si, Ge and their compounds, and 44 (54%) too low for metals' oxides. It orders only 24 of 35 clear pairs of films rightly, and wrongly makes nitride faster than silica in dilute HF, and Ge slower than Si in H₂O₂."], "members": [{"member": "Si(OH)₃–CH₃", "note": "Associative.", "ωB97M-V": 161.0, "PBE0-D3(BJ)": 159.4, "r²SCAN-D4": 145.7, "LC-ωPBE-D3(BJ)": 165.0, "CCSD(T)": 170.2, "ωB97M-V in C-PCM": 165.1}, {"member": "Si(OH)₂F–CH₃", "note": "Associative.", "ωB97M-V": 150.4, "PBE0-D3(BJ)": 148.7, "r²SCAN-D4": 133.6, "LC-ωPBE-D3(BJ)": 152.0, "CCSD(T)": 159.6, "ωB97M-V in C-PCM": 158.7}, {"member": "Si(OH)F₂–CH₃", "note": "Associative.", "ωB97M-V": 147.1, "PBE0-D3(BJ)": 145.3, "r²SCAN-D4": 130.4, "LC-ωPBE-D3(BJ)": 148.2, "CCSD(T)": 156.2, "ωB97M-V in C-PCM": 154.7}, {"member": "SiF₃–CH₃", "note": "Associative.", "ωB97M-V": 141.5, "PBE0-D3(BJ)": 139.0, "r²SCAN-D4": 124.7, "LC-ωPBE-D3(BJ)": 141.8, "CCSD(T)": 150.3, "ωB97M-V in C-PCM": 149.0}], "agreement": {"margin": 4.0, "all methods": {"on_each_member's_sign": {"agree": 4, "disagree": 0}, "on_each_pair's_order": {"agree": 5, "disagree": 0, "too_close_to_tell": 1}}, "PBE0-D3(BJ) against ωB97M-V": {"on_each_member's_sign": {"agree": 4, "disagree": 0}, "on_each_pair's_order": {"agree": 5, "disagree": 0, "too_close_to_tell": 1}, "mean_difference": -1.9, "mean_absolute_difference_as_percent_of_the_mean_size": 1.3, "mean_absolute_difference_in_changes_between_members_as_percent_of_their_mean_size": 4.5}, "r²SCAN-D4 against ωB97M-V": {"on_each_member's_sign": {"agree": 4, "disagree": 0}, "on_each_pair's_order": {"agree": 5, "disagree": 0, "too_close_to_tell": 1}, "mean_difference": -16.4, "mean_absolute_difference_as_percent_of_the_mean_size": 10.9, "mean_absolute_difference_in_changes_between_members_as_percent_of_their_mean_size": 7.4}, "LC-ωPBE-D3(BJ) against ωB97M-V": {"on_each_member's_sign": {"agree": 4, "disagree": 0}, "on_each_pair's_order": {"agree": 5, "disagree": 0, "too_close_to_tell": 1}, "mean_difference": 1.75, "mean_absolute_difference_as_percent_of_the_mean_size": 1.2, "mean_absolute_difference_in_changes_between_members_as_percent_of_their_mean_size": 18.8}, "CCSD(T) against ωB97M-V": {"on_each_member's_sign": {"agree": 4, "disagree": 0}, "on_each_pair's_order": {"agree": 5, "disagree": 0, "too_close_to_tell": 1}, "mean_difference": 9.07, "mean_absolute_difference_as_percent_of_the_mean_size": 6.0, "mean_absolute_difference_in_changes_between_members_as_percent_of_their_mean_size": 2.1}, "ωB97M-V in C-PCM against ωB97M-V": {"on_each_member's_sign": {"agree": 4, "disagree": 0}, "on_each_pair's_order": {"agree": 5, "disagree": 0, "too_close_to_tell": 1}, "mean_difference": 6.87, "mean_absolute_difference_as_percent_of_the_mean_size": 4.6, "mean_absolute_difference_in_changes_between_members_as_percent_of_their_mean_size": 20.6}}}, {"quantity": "the path's highest free energy above the separate reactants at 25 °C, in kJ/mol", "methods_and_checks": ["Each cluster is a free molecule, whose name gives the bond that breaks after a dash, or as atoms 1 and 2 of its SMILES, and one step's rate isn't a film's etch rate. The functionals' values are def2-TZVPD single points by PySCF 2.15.1, in SMD water unless another continuum is named, on B3LYP-D4's structures, which a learned potential proposed, and with B3LYP-D4's vibrations. Any CCSD(T) is Psi4 1.11's DLPNO, with MP2's correction to the basis limit and ωB97M-V's solvation. The separate reactants are the cluster alone, and the etchant with its waters, each at 1 mol/L but for water, which is pure. Every method's barrier is along the path whose top is the lowest found by ωB97M-V, though it may start from a minimum beside that path, and every method's highest free energy is on that same path, which needn't be the lowest by the other methods. These calculations missed their check against measurements. ωB97M-V's barriers are 13 kJ/mol (17%) off on average for molecules in water, and order 49 of 53 clearly different pairs rightly, but its differences are about as far off as the measured ones are large. Against films' etch rates it's 27 kJ/mol (30%) off for Si, Ge and their compounds, and 44 (54%) too low for metals' oxides. It orders only 24 of 35 clear pairs of films rightly, and wrongly makes nitride faster than silica in dilute HF, and Ge slower than Si in H₂O₂."], "members": [{"member": "Si(OH)₃–CH₃", "ωB97M-V": 161.0, "PBE0-D3(BJ)": 159.4, "r²SCAN-D4": 145.7, "LC-ωPBE-D3(BJ)": 165.0, "CCSD(T)": 170.2, "ωB97M-V in C-PCM": 165.1}, {"member": "Si(OH)₂F–CH₃", "ωB97M-V": 150.4, "PBE0-D3(BJ)": 148.7, "r²SCAN-D4": 133.6, "LC-ωPBE-D3(BJ)": 152.0, "CCSD(T)": 159.6, "ωB97M-V in C-PCM": 158.7}, {"member": "Si(OH)F₂–CH₃", "ωB97M-V": 147.1, "PBE0-D3(BJ)": 145.3, "r²SCAN-D4": 130.4, "LC-ωPBE-D3(BJ)": 148.2, "CCSD(T)": 156.2, "ωB97M-V in C-PCM": 154.7}, {"member": "SiF₃–CH₃", "ωB97M-V": 141.5, "PBE0-D3(BJ)": 139.0, "r²SCAN-D4": 124.7, "LC-ωPBE-D3(BJ)": 141.8, "CCSD(T)": 150.3, "ωB97M-V in C-PCM": 149.0}], "agreement": {"margin": 4.0, "all methods": {"on_each_member's_sign": {"agree": 4, "disagree": 0}, "on_each_pair's_order": {"agree": 5, "disagree": 0, "too_close_to_tell": 1}}, "PBE0-D3(BJ) against ωB97M-V": {"on_each_member's_sign": {"agree": 4, "disagree": 0}, "on_each_pair's_order": {"agree": 5, "disagree": 0, "too_close_to_tell": 1}, "mean_difference": -1.9, "mean_absolute_difference_as_percent_of_the_mean_size": 1.3, "mean_absolute_difference_in_changes_between_members_as_percent_of_their_mean_size": 4.5}, "r²SCAN-D4 against ωB97M-V": {"on_each_member's_sign": {"agree": 4, "disagree": 0}, "on_each_pair's_order": {"agree": 5, "disagree": 0, "too_close_to_tell": 1}, "mean_difference": -16.4, "mean_absolute_difference_as_percent_of_the_mean_size": 10.9, "mean_absolute_difference_in_changes_between_members_as_percent_of_their_mean_size": 7.4}, "LC-ωPBE-D3(BJ) against ωB97M-V": {"on_each_member's_sign": {"agree": 4, "disagree": 0}, "on_each_pair's_order": {"agree": 5, "disagree": 0, "too_close_to_tell": 1}, "mean_difference": 1.75, "mean_absolute_difference_as_percent_of_the_mean_size": 1.2, "mean_absolute_difference_in_changes_between_members_as_percent_of_their_mean_size": 18.8}, "CCSD(T) against ωB97M-V": {"on_each_member's_sign": {"agree": 4, "disagree": 0}, "on_each_pair's_order": {"agree": 5, "disagree": 0, "too_close_to_tell": 1}, "mean_difference": 9.07, "mean_absolute_difference_as_percent_of_the_mean_size": 6.0, "mean_absolute_difference_in_changes_between_members_as_percent_of_their_mean_size": 2.1}, "ωB97M-V in C-PCM against ωB97M-V": {"on_each_member's_sign": {"agree": 4, "disagree": 0}, "on_each_pair's_order": {"agree": 5, "disagree": 0, "too_close_to_tell": 1}, "mean_difference": 6.87, "mean_absolute_difference_as_percent_of_the_mean_size": 4.6, "mean_absolute_difference_in_changes_between_members_as_percent_of_their_mean_size": 20.6}}}, {"quantity": "the free energy of the whole reaction with the neutral reagent, between separate molecules with no explicit water at 25 °C, in kJ/mol", "methods_and_checks": ["Each cluster is a free molecule, whose name gives the bond that breaks after a dash, or as atoms 1 and 2 of its SMILES, and one step's rate isn't a film's etch rate. The functionals' values are def2-TZVPD single points by PySCF 2.15.1, in SMD water unless another continuum is named, on B3LYP-D4's structures, which a learned potential proposed, and with B3LYP-D4's vibrations. Any CCSD(T) is Psi4 1.11's DLPNO, with MP2's correction to the basis limit and ωB97M-V's solvation. The separate reactants are the cluster alone, and the etchant with its waters, each at 1 mol/L but for water, which is pure.", "Against eight measured equilibria, ωB97M-V's net reactions are 28 kJ/mol (109%) too favourable for the four in which HF replaces a borate's OH, and 6 (47%) off on average for the rest.", "Against the NBS tables (Wagman et al., J. Phys. Chem. Ref. Data 11, Suppl. 2, 1982), ωB97M-V in SMD hydrates a lone HF 14 kJ/mol (43%) too weakly, and a water 4 kJ/mol (16%) too strongly, which by itself makes the side with HF too high."], "members": [{"member": "Si(OH)₃–CH₃", "ωB97M-V": -133.4, "PBE0-D3(BJ)": -126.5, "r²SCAN-D4": -139.9, "LC-ωPBE-D3(BJ)": -127.5, "CCSD(T)": -135.2, "ωB97M-V in C-PCM": -139.3}, {"member": "Si(OH)₂F–CH₃", "ωB97M-V": -122.6, "PBE0-D3(BJ)": -116.4, "r²SCAN-D4": -130.4, "LC-ωPBE-D3(BJ)": -116.3, "CCSD(T)": -126.2, "ωB97M-V in C-PCM": -128.7}, {"member": "Si(OH)F₂–CH₃", "ωB97M-V": -107.9, "PBE0-D3(BJ)": -101.8, "r²SCAN-D4": -116.0, "LC-ωPBE-D3(BJ)": -101.0, "CCSD(T)": -113.1, "ωB97M-V in C-PCM": -114.1}, {"member": "SiF₃–CH₃", "ωB97M-V": -93.1, "PBE0-D3(BJ)": -87.0, "r²SCAN-D4": -101.4, "LC-ωPBE-D3(BJ)": -85.7, "CCSD(T)": -99.3, "ωB97M-V in C-PCM": -100.1}], "agreement": {"margin": 4.0, "all methods": {"on_each_member's_sign": {"agree": 4, "disagree": 0}, "on_each_pair's_order": {"agree": 6, "disagree": 0}}, "PBE0-D3(BJ) against ωB97M-V": {"on_each_member's_sign": {"agree": 4, "disagree": 0}, "on_each_pair's_order": {"agree": 6, "disagree": 0}, "mean_difference": 6.32, "mean_absolute_difference_as_percent_of_the_mean_size": 5.5, "mean_absolute_difference_in_changes_between_members_as_percent_of_their_mean_size": 1.8}, "r²SCAN-D4 against ωB97M-V": {"on_each_member's_sign": {"agree": 4, "disagree": 0}, "on_each_pair's_order": {"agree": 6, "disagree": 0}, "mean_difference": -7.68, "mean_absolute_difference_as_percent_of_the_mean_size": 6.7, "mean_absolute_difference_in_changes_between_members_as_percent_of_their_mean_size": 4.2}, "LC-ωPBE-D3(BJ) against ωB97M-V": {"on_each_member's_sign": {"agree": 4, "disagree": 0}, "on_each_pair's_order": {"agree": 6, "disagree": 0}, "mean_difference": 6.62, "mean_absolute_difference_as_percent_of_the_mean_size": 5.8, "mean_absolute_difference_in_changes_between_members_as_percent_of_their_mean_size": 3.8}, "CCSD(T) against ωB97M-V": {"on_each_member's_sign": {"agree": 4, "disagree": 0}, "on_each_pair's_order": {"agree": 6, "disagree": 0}, "mean_difference": -4.2, "mean_absolute_difference_as_percent_of_the_mean_size": 3.7, "mean_absolute_difference_in_changes_between_members_as_percent_of_their_mean_size": 10.9}, "ωB97M-V in C-PCM against ωB97M-V": {"on_each_member's_sign": {"agree": 4, "disagree": 0}, "on_each_pair's_order": {"agree": 6, "disagree": 0}, "mean_difference": -6.3, "mean_absolute_difference_as_percent_of_the_mean_size": 5.5, "mean_absolute_difference_in_changes_between_members_as_percent_of_their_mean_size": 2.5}}}]}